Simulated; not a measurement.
{"formula": "CaPd6In5", "space_group": "Cmmm", "property": "electric field gradients and quadrupole couplings", "method": {"name": "r²SCAN", "program": "our DFT code", "known_error": "In our tests on 74 crystals, 83 quadrupole couplings of various elements lay typically 10% from the measured ones, and within 25% four times in five, though small ones can be far off."}, "notes": ["The gradients are for atoms at rest. Vzz is the tensor's principal value of largest size. A coupling is the size of eQVzz/h, for the isotope's tabulated quadrupole moment Q (Stone, IAEA, INDC(NDS)-0833, 2021). A site's number counts its element's sites in the structure's order.", "Spin–orbit coupling is left out, which can move the gradients at and beside In. In our tests it moved some heavy elements' by next to nothing, and Bi's in Bi₂Se₃ by over half."], "caution": "Some of these results are doubtful; see the notes after them.", "structure": {"cell": {"a": 4.67, "b": 14.011, "c": 6.59}, "sites": [["Ca", "2a", 0, 0, 0], ["Pd", "4l", 0, 0.5, 0.2659], ["Pd", "8n", 0, 0.1747, 0.2579], ["In", "2d", 0, 0, 0.5], ["In", "4i", 0, 0.3363, 0], ["In", "4j", 0, 0.3367, 0.5]], "relaxed_in": "r²SCAN", "starting_structure": "a calculated one from the Alexandria database"}, "values": {"sites": {"Ca": {"Vzz_1e21_V_per_m2": null}, "Pd1": {"Vzz_1e21_V_per_m2": 2.94, "asymmetry": 0.25, "isotope": "105Pd", "quadrupole_coupling_size_MHz": 46.9, "highest_NQR_line_MHz": 13.9}, "Pd2": {"Vzz_1e21_V_per_m2": 2.21, "asymmetry": 0.36, "isotope": "105Pd", "quadrupole_coupling_size_MHz": 35.3, "highest_NQR_line_MHz": 10.3}, "In1": {"Vzz_1e21_V_per_m2": 5.0, "asymmetry": 0.6, "Vzz_axis": "along b", "isotope": "115In", "quadrupole_coupling_size_MHz": 93.4, "highest_NQR_line_MHz": 15.1}, "In2": {"Vzz_1e21_V_per_m2": 2.17, "asymmetry": 0.94, "Vzz_axis": "along c", "isotope": "115In", "quadrupole_coupling_size_MHz": 40.5, "highest_NQR_line_MHz": 6.24}, "In3": {"Vzz_1e21_V_per_m2": -2.42, "asymmetry": 0.05, "Vzz_axis": "along b", "isotope": "115In", "quadrupole_coupling_size_MHz": 45.2, "highest_NQR_line_MHz": 7.53}}}, "ground_state": {"method": "r²SCAN", "program": "our DFT code", "energy_above_hull_meV_per_atom": 21, "magnetic_order": "none"}, "repeats": [{"of": "a calculation of field gradients", "report": ["Where the record gives no value, any figure that this repeat has for it isn't a value either.", "Electric field gradients at In, by VASP in r²SCAN, for the crystal at rest. Vzz is the tensor's principal value of largest size, in 10²¹ V/m², and η its asymmetry. C_Q is the size of eQVzz/h, for ¹¹⁵In, which has spin 9/2 and Q = +772 mb. Every atom is held where it was in our DFT code's calculation of the field gradients.", "In1: Vzz = +5.02 along b and η = 0.63, so ¹¹⁵In has C_Q = 93.7 MHz and its highest NQR line at 15.1 MHz. A coarser mesh of k-points changes it by 9%.", "In2: Vzz = +2.16 along c and η = 0.88, so ¹¹⁵In has C_Q = 40.3 MHz and its highest NQR line at 6.27 MHz. A coarser mesh of k-points changes it by 13%.", "In3: Vzz = −2.38 along b and η = 0.08, so ¹¹⁵In has C_Q = 44.5 MHz and its highest NQR line at 7.42 MHz. A coarser mesh of k-points changes it by 5%.", "Of these sites In1 counts, since its gradient is the largest.", "Vzz at other sites: Ca +0.44, Pd1 +2.90, Pd2 +2.08.", "Spin–orbit coupling is left out, which can move the gradients at and beside In.", "In our tests in r²SCAN, gradients of over 10²¹ V/m² differed between the two codes by 2.5% in the median, and by 14% or more at one site in ten.", "The number of sites follows from the structure, which the repeat holds, so it isn't checked."]}], "notes_on_the_results": {"notes": ["In 10²¹ V/m², Vzz comes out as +0.44 (asymmetry 0.34) at Ca. That isn't given as a value, since it changes much with the k-points.", "At In1, a coarser mesh of k-points changes the gradient by 9%.", "At In2, a coarser mesh of k-points changes the gradient by 14%.", "At In3, a coarser mesh of k-points changes the gradient by 6%.", "By Löwdin's projections, In1's p orbital along the axis of Vzz holds 0.69 electrons, and the two across it 0.75 each on average; In2's p orbital along the axis of Vzz holds 0.70 electrons, and the two across it 0.76 each on average; In3's p orbital along the axis of Vzz holds 0.73 electrons, and the two across it 0.72 each on average. These counts move charge from anions to cations, so they compare only between sites with like neighbours, and to about 0.03 electron. In our tests an imbalance of under 0.2 electron followed the gradient poorly.", "The gradient at Pd1 and Pd2 is what is left of large parts that cancel. In our repeats of gradients over 0.3 × 10²¹ V/m² that passed our other checks, our DFT code's and VASP's sizes differed by over a quarter at 3 of 36 sites of Pd and 12 of 55 of Pt.", "At Pd1 and Pd2, a coarser mesh of k-points may change the gradient by up to a quarter, or by 0.04 × 10²¹ V/m² where it is small.", "Where the asymmetry is near 1, Vzz's sign and axis say little."]}, "run_times": {"this_property": ["Our DFT code, r²SCAN single point with electric field gradients, 2 runs (12 atoms): 13 s (432 k-points) and 27 s (900 k-points) on 16 vCPUs (AMD EPYC).", "Our DFT code, r²SCAN single point (12 atoms, 432 k-points): 17 s on 16 vCPUs (AMD EPYC).", "Together these used 15 vCPU-minutes."]}}